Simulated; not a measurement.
{"material": "Zr₂Pd on InP(001)", "family": "metallic compounds on III–V and II–VI semiconductors", "design": {"semiconductor": "InP", "face": "(001)", "contact": "Zr2Pd"}, "name": "Zr₂Pd on InP(001)", "semiconductor": "InP", "semiconductor_face": "(001)", "contact": "Zr2Pd", "contact_structure": "relaxed from COD 1522408", "contact_space_group": "I4/mmm", "spin": "none, so any magnetic order is left out", "terminating_element": null, "segregated_element": null, "method": "Periodic cells of alternating semiconductor and contact, each with two interfaces and its own orientation of the contact, which takes the strain. The learned potential PET-MAD chose each cell's endings and arrangement. Our DFT code then relaxed all but the semiconductor's middle in r²SCAN (PAW, 480 eV). A barrier joins r²SCAN's Fermi level to the bulk's HSE06 band edges through the electrostatic potential in that middle, with spin–orbit coupling in the valence edge. It and the interface energy are means of the cell's two interfaces. The interface energy is against the bulk semiconductor and the strained contact, whose strain energy is the learned potential's, at the chemical potentials given, which are in the middle of any range that is left free, and against the pure element for any added atoms. That with no reservoir has each cell at the potentials that favour it least, of those that the two crystals allow. A relaxation has settled once its forces are under 0.12 eV/Å and the next step promises under 0.03 eV, or once they are under 0.35 eV/Å and two steps have gained under 0.03 eV.", "check_against_measurements": {"summary": "This method failed its comparison with measurements on such contacts. Against 47 published barriers of cleanly laid contacts on III–V crystals, nearly all pure metals and two on an antimony-covered face, it was 0.30 eV off (root mean square), and 0.19 eV too low on average. The difference between two contacts on one crystal was 0.22 eV off, which is worse than the 0.17 eV of predicting none, though the difference between two semiconductors under one metal did beat that. These compounds, the ordered alloys and interface energies are unchecked. So these values are this method's, and aren't known to be a real contact's.", "properties": {}}, "notes": ["every interface is clean and at 0 K; the search lets the outer 3 to 4 Å of each crystal mix, which for a reactive metal can take up most or all of the contact, as that may be only 11 Å thick", "the search is short and can miss the lowest arrangement, and the barriers have no image lowering or band bending", "the k-mesh is shifted to leave out the zone's centre, so states at a band's very edge aren't sampled; a negative barrier means that the Fermi level lies in the band, and its size is rough", "VASP supplied the band edges' small steps from the k-mesh to the true extrema, and the spin–orbit shift"], "caution": "Some of these results are doubtful; see the notes after them.", "electron_barrier_eV": 0.06, "hole_barrier_eV": 1.27, "hse06_band_gap_eV": 1.34, "interface_energy_J_per_m2": -0.93, "interface_energy_with_no_reservoir_J_per_m2": -0.34, "values_are": "means over the cells", "cells_without_a_result": 0, "barrier_standard_error_eV": 0.08, "barrier_standard_error_is": "from the 0.14 eV by which such a contact's cells usually scatter", "chemical_potentials_against_the_elements_eV": {"In": -0.38, "P": -0.38, "Zr": -0.38, "Pd": -0.75}, "cells": [{"contact_face": "(110)", "contact_strains_percent": [6.3, -3.5], "area_angstrom2": 52.3, "formula": "In24P29Pd10Zr24", "electron_barrier_eV": 0.12, "hole_barrier_eV": 1.21, "interface_energy_J_per_m2": -0.97, "k_mesh": [6, 4, 1], "largest_force_eV_per_angstrom": 0.113, "relaxation_settled": true, "thickest_mixed_layer_angstrom": 3.5, "contact_atoms": 34, "contact_atoms_over_3.6_angstrom_from_the_semiconductors": 7, "structure_from_the_learned_potential": {"lattice_angstrom": [[4.174, 4.174, 0.0], [-8.349, 4.174, 0.0], [0.202, -2.253, 37.526]], "species": ["Pd", "Zr", "Zr", "Zr", "Zr", "Pd", "P", "P", "Zr", "Pd", "Zr", "Zr", "P", "P", "In", "Zr", "Zr", "In", "In", "P", "P", "P", "In", "In", "In", "P", "P", "P", "In", "In", "In", "P", "P", "P", "In", "In", "In", "P", "P", "P", "In", "In", "In", "P", "P", "P", "In", "In", "In", "P", "P", "P", "In", "In", "In", "P", "P", "P", "In", "In", "In", "Zr", "Zr", "P", "Pd", "P", "Zr", "Pd", "P", "Zr", "Zr", "Zr", "Zr", "Pd", "P", "Zr", "Zr", "Zr", "Zr", "Pd", "Pd", "Zr", "Zr", "Zr", "Zr", "Pd", "Pd"], "cartesian_positions_angstrom": [[-0.401, 6.356, -16.056], [-3.232, 7.77, -15.72], [2.09, 4.771, -15.711], [-4.409, 4.91, -15.673], [-1.35, 3.783, -15.321], [1.029, 2.074, -15.104], [-2.638, 5.772, -13.879], [1.226, 4.061, -13.396], [-3.94, 2.292, -13.419], [-6.385, 4.082, -13.179], [-5.125, 6.546, -13.101], [-0.595, 1.565, -12.883], [-1.89, 3.822, -12.516], [-4.024, 7.989, -11.409], [-4.386, 4.08, -11.103], [-2.305, 6.141, -11.07], [0.25, 4.236, -11.002], [1.7, 1.764, -10.377], [-1.706, 2.058, -10.118], [-1.991, 4.377, -9.01], [-6.207, 3.852, -8.936], [1.95, 4.067, -8.803], [-4.151, 4.185, -7.442], [4.202, 4.126, -7.446], [-0.064, 4.237, -7.268], [-4.172, 6.245, -5.929], [-0.012, 2.055, -5.946], [-4.16, 2.157, -5.881], [-2.087, 2.087, -4.428], [-2.087, 6.262, -4.428], [-6.262, 6.262, -4.428], [-2.087, 4.174, -2.952], [-6.262, 4.174, -2.952], [2.087, 4.174, -2.952], [4.174, 4.174, -1.476], [0.0, 4.174, -1.476], [-4.174, 4.174, -1.476], [0.0, 2.087, 0.0], [-4.174, 2.087, 0.0], [-4.174, 6.262, 0.0], [-2.087, 6.262, 1.476], [2.087, 2.087, 1.476], [-2.087, 2.087, 1.476], [-6.262, 4.174, 2.952], [2.087, 4.174, 2.952], [-2.087, 4.174, 2.952], [0.0, 4.174, 4.428], [-4.174, 4.174, 4.428], [0.0, 0.0, 4.428], [-4.156, 2.066, 5.97], [-4.178, 6.269, 5.894], [-0.014, 2.097, 5.903], [2.085, 2.192, 7.34], [-2.035, 2.023, 7.446], [-2.129, 6.224, 7.384], [-6.379, 4.249, 8.694], [-2.099, 4.094, 8.98], [2.14, 4.134, 9.134], [-0.048, 5.148, 10.17], [-4.436, 4.156, 10.255], [0.306, 1.078, 10.395], [-1.994, 2.793, 11.61], [2.268, 3.556, 11.922], [-3.544, 7.151, 12.006], [-3.781, 4.898, 12.735], [-0.196, 4.122, 12.703], [-1.154, 6.591, 12.722], [-6.578, 5.094, 12.727], [-1.053, 1.345, 13.716], [-3.986, 7.479, 14.646], [-2.06, 3.762, 14.691], [0.928, 4.886, 14.836], [-5.184, 4.645, 15.152], [0.899, 2.132, 15.046], [-1.478, 6.274, 15.244], [-3.901, 2.742, 17.226], [2.413, 2.749, 17.276], [-2.981, 5.69, 17.325], [-1.024, 1.502, 16.99], [-7.05, 4.317, 17.273], [-0.316, 4.105, 17.324], [-5.051, 4.754, 19.509], [1.436, 4.756, 19.514], [-3.988, 7.755, 19.727], [-2.113, 3.453, 19.549], [0.446, 2.097, 19.46], [-1.17, 6.06, 19.505]]}, "structure_relaxed_in_r2scan": {"lattice_angstrom": [[4.174, 4.174, 0.0], [-8.349, 4.174, 0.0], [0.13, -2.229, 37.571]], "species": ["Pd", "Zr", "Zr", "Zr", "Zr", "Pd", "P", "P", "Zr", "Pd", "Zr", "Zr", "P", "P", "In", "Zr", "Zr", "In", "In", "P", "P", "P", "In", "In", "In", "P", "P", "P", "In", "In", "In", "P", "P", "P", "In", "In", "In", "P", "P", "P", "In", "In", "In", "P", "P", "P", "In", "In", "In", "P", "P", "P", "In", "In", "In", "P", "P", "P", "In", "In", "In", "Zr", "Zr", "P", "Pd", "P", "Zr", "Pd", "P", "Zr", "Zr", "Zr", "Zr", "Pd", "P", "Zr", "Zr", "Zr", "Zr", "Pd", "Pd", "Zr", "Zr", "Zr", "Zr", "Pd", "Pd"], "cartesian_positions_angstrom": [[-0.297, 6.326, -16.07], [-3.077, 7.714, -15.752], [2.193, 4.716, -15.763], [-4.449, 4.944, -15.713], [-1.366, 3.805, -15.306], [0.977, 1.991, -15.117], [-2.715, 5.748, -13.825], [1.26, 4.041, -13.473], [-3.98, 2.244, -13.412], [-6.498, 4.05, -13.14], [-5.194, 6.472, -13.047], [-0.59, 1.583, -12.889], [-1.911, 3.906, -12.558], [-4.135, 7.983, -11.385], [-4.436, 4.075, -11.165], [-2.386, 6.165, -10.999], [0.262, 4.215, -11.082], [1.672, 1.788, -10.349], [-1.791, 2.076, -10.139], [-2.0, 4.388, -8.991], [-6.231, 3.872, -8.924], [1.982, 4.093, -8.791], [-4.156, 4.188, -7.446], [4.184, 4.14, -7.424], [-0.044, 4.238, -7.284], [-4.173, 6.248, -5.917], [-0.009, 2.067, -5.925], [-4.163, 2.157, -5.874], [-2.087, 2.087, -4.428], [-2.087, 6.262, -4.428], [-6.262, 6.262, -4.428], [-2.087, 4.174, -2.952], [-6.262, 4.174, -2.952], [2.087, 4.174, -2.952], [4.174, 4.174, -1.476], [0.0, 4.174, -1.476], [-4.174, 4.174, -1.476], [0.0, 2.087, 0.0], [-4.174, 2.087, 0.0], [-4.174, 6.262, 0.0], [-2.087, 6.262, 1.476], [2.087, 2.087, 1.476], [-2.087, 2.087, 1.476], [-6.262, 4.174, 2.952], [2.087, 4.174, 2.952], [-2.087, 4.174, 2.952], [0.0, 4.174, 4.428], [-4.174, 4.174, 4.428], [0.0, 0.0, 4.428], [-4.144, 2.072, 5.96], [-4.157, 6.266, 5.871], [0.018, 2.09, 5.887], [2.122, 2.178, 7.339], [-2.005, 2.039, 7.435], [-2.12, 6.242, 7.392], [-6.348, 4.251, 8.725], [-2.061, 4.116, 8.959], [2.16, 4.129, 9.071], [-0.006, 5.228, 10.07], [-4.356, 4.154, 10.251], [0.247, 1.072, 10.358], [-1.995, 2.759, 11.717], [2.193, 3.517, 11.878], [-3.605, 7.251, 12.031], [-3.923, 4.974, 12.754], [-0.206, 4.343, 12.59], [-1.25, 6.73, 12.749], [-6.757, 5.197, 12.888], [-1.057, 1.337, 13.71], [-4.14, 7.478, 14.644], [-2.053, 3.795, 14.663], [0.87, 4.997, 14.813], [-5.224, 4.65, 15.196], [0.837, 2.252, 15.149], [-1.592, 6.316, 15.266], [-3.962, 2.784, 17.26], [2.423, 2.699, 17.337], [-2.934, 5.692, 17.394], [-1.106, 1.545, 17.009], [-7.177, 4.336, 17.223], [-0.14, 4.082, 17.31], [-5.053, 4.785, 19.529], [1.484, 4.718, 19.57], [-3.904, 7.785, 19.769], [-2.142, 3.47, 19.576], [0.347, 2.09, 19.497], [-1.019, 5.99, 19.466]]}}, {"contact_face": "(001)", "contact_strains_percent": [-1.0, -1.0], "area_angstrom2": 87.1, "formula": "In40P45Pd18Zr41", "electron_barrier_eV": 0.07, "hole_barrier_eV": 1.27, "interface_energy_J_per_m2": -0.86, "k_mesh": [4, 4, 1], "largest_force_eV_per_angstrom": 0.026, "relaxation_settled": true, "thickest_mixed_layer_angstrom": 3.7, "contact_atoms": 59, "contact_atoms_over_3.6_angstrom_from_the_semiconductors": 23, "structure_from_the_learned_potential": {"lattice_angstrom": [[4.174, 8.349, 0.0], [-8.349, 4.174, 0.0], [1.765, 2.509, 37.685]], "species": ["Zr", "Zr", "Zr", "Zr", "Zr", "Zr", "Zr", "Zr", "P", "P", "P", "P", "Zr", "Zr", "Zr", "Zr", "P", "Pd", "Zr", "Zr", "Zr", "In", "In", "In", "In", "Pd", "In", "P", "P", "P", "P", "P", "In", "In", "In", "In", "In", "P", "P", "P", "P", "P", "In", "In", "In", "In", "In", "P", "P", "P", "P", "P", "In", "In", "In", "In", "In", "P", "P", "P", "P", "P", "In", "In", "In", "In", "In", "P", "P", "P", "P", "P", "In", "In", "In", "In", "In", "P", "P", "P", "P", "P", "In", "In", "In", "In", "In", "P", "P", "P", "P", "P", "In", "In", "In", "Zr", "Zr", "In", "In", "P", "P", "P", "P", "P", "Zr", "Zr", "Zr", "Zr", "Zr", "Zr", "Zr", "Zr", "Pd", "Pd", "Pd", "Pd", "Pd", "Pd", "Pd", "Pd", "Zr", "Zr", "Zr", "Zr", "Zr", "Zr", "Zr", "Zr", "Zr", "Zr", "Zr", "Zr", "Zr", "Zr", "Zr", "Zr", "Pd", "Pd", "Pd", "Pd", "Pd", "Pd", "Pd", "Pd"], "cartesian_positions_angstrom": [[-2.11, 2.825, -15.374], [-4.099, 8.946, -15.368], [-6.176, 5.059, -15.015], [3.036, 7.962, -15.107], [1.008, 3.993, -15.035], [-0.973, 9.966, -15.018], [-2.986, 5.99, -14.94], [0.005, 6.982, -14.51], [1.266, 9.35, -13.603], [2.602, 5.763, -13.594], [-1.306, 4.522, -13.492], [-2.369, 8.137, -13.42], [-3.199, 10.917, -13.123], [-0.247, 1.916, -13.062], [-3.915, 3.701, -12.94], [-5.058, 7.282, -12.809], [-6.313, 4.855, -12.435], [0.754, 4.911, -12.329], [2.367, 7.722, -11.838], [-0.641, 9.16, -11.773], [-1.92, 6.247, -11.48], [-2.139, 2.382, -10.555], [-4.525, 5.38, -10.381], [0.924, 2.726, -10.519], [-2.999, 10.668, -10.234], [-4.052, 8.045, -9.959], [0.711, 6.111, -9.928], [-1.699, 8.168, -9.546], [2.078, 8.323, -9.141], [-2.049, 4.421, -9.007], [2.038, 4.211, -8.794], [-6.227, 4.213, -8.781], [-0.025, 8.351, -7.534], [-4.086, 4.122, -7.357], [-4.146, 8.337, -7.318], [-0.087, 0.05, -7.449], [-0.116, 4.188, -7.279], [-4.164, 2.019, -5.94], [-4.153, 6.233, -5.9], [-4.164, 10.47, -5.944], [-0.028, 2.068, -5.892], [-0.003, 6.334, -5.91], [2.087, 6.262, -4.428], [-2.087, 2.087, -4.428], [-2.087, 6.262, -4.428], [-2.087, 10.436, -4.428], [-6.262, 6.262, -4.428], [2.087, 8.349, -2.952], [-2.087, 4.174, -2.952], [-2.087, 8.349, -2.952], [-6.262, 4.174, -2.952], [2.087, 4.174, -2.952], [-4.174, 8.349, -1.476], [0.0, 0.0, -1.476], [0.0, 4.174, -1.476], [0.0, 8.349, -1.476], [-4.174, 4.174, -1.476], [-4.174, 10.436, 0.0], [0.0, 2.087, 0.0], [0.0, 6.262, 0.0], [-4.174, 2.087, 0.0], [-4.174, 6.262, 0.0], [-2.087, 6.262, 1.476], [-2.087, 10.436, 1.476], [-6.262, 6.262, 1.476], [2.087, 6.262, 1.476], [-2.087, 2.087, 1.476], [-2.087, 8.349, 2.952], [-6.262, 4.174, 2.952], [2.087, 4.174, 2.952], [2.087, 8.349, 2.952], [-2.087, 4.174, 2.952], [0.0, 4.174, 4.428], [0.0, 8.349, 4.428], [-4.174, 4.174, 4.428], [-4.174, 8.349, 4.428], [0.0, 0.0, 4.428], [-0.077, 6.25, 5.903], [-4.128, 2.096, 5.925], [-4.2, 6.273, 5.935], [-4.191, 10.428, 5.967], [0.051, 2.085, 5.872], [-6.286, 6.338, 7.381], [1.981, 6.26, 7.371], [-1.991, 2.078, 7.356], [-2.142, 6.203, 7.435], [-2.042, 10.412, 7.384], [2.293, 8.333, 8.788], [-2.154, 8.304, 8.858], [-1.949, 4.115, 8.891], [-6.107, 4.215, 8.986], [1.641, 4.244, 9.093], [-4.32, 9.021, 10.036], [-3.982, 3.265, 10.216], [-4.083, 11.903, 10.403], [-6.292, 6.357, 10.625], [-0.565, 4.772, 11.035], [1.398, 8.937, 11.083], [-1.365, 7.943, 11.296], [0.051, 2.551, 11.983], [-4.452, 7.307, 12.092], [-2.926, 4.319, 12.332], [-2.326, 11.663, 12.824], [2.634, 6.342, 12.96], [-0.126, 10.477, 13.168], [-0.366, 0.262, 13.284], [-3.463, 9.436, 13.292], [1.766, 4.02, 13.503], [-5.092, 5.241, 13.569], [0.474, 7.375, 13.561], [-2.365, 6.403, 13.656], [-1.344, 3.22, 13.953], [1.572, 9.458, 15.325], [-2.343, 11.561, 15.3], [-1.424, 8.616, 15.284], [0.999, 2.077, 15.364], [2.725, 6.283, 15.413], [-0.245, 5.296, 15.431], [-4.471, 7.493, 15.452], [-3.432, 4.191, 15.592], [-2.379, 6.358, 17.078], [-1.322, 3.199, 17.171], [1.757, 4.218, 17.066], [-5.471, 5.289, 17.085], [-0.338, 10.517, 17.08], [0.655, 7.397, 17.033], [3.85, 8.468, 16.877], [-3.444, 9.515, 17.03], [-4.49, 7.404, 19.126], [-3.45, 4.265, 19.222], [-0.307, 5.301, 19.148], [0.779, 2.125, 19.173], [-2.421, 11.593, 19.096], [-1.38, 8.455, 19.219], [1.792, 9.438, 19.047], [2.788, 6.37, 19.046], [1.878, 4.272, 20.945], [-5.429, 5.471, 21.058], [-2.515, 6.45, 20.975], [-1.422, 2.995, 20.82], [3.709, 8.443, 20.834], [-3.589, 9.512, 20.769], [-0.075, 10.393, 20.881], [0.829, 7.535, 20.833]]}, "structure_relaxed_in_r2scan": {"lattice_angstrom": [[4.174, 8.349, 0.0], [-8.349, 4.174, 0.0], [1.835, 2.565, 37.707]], "species": ["Zr", "Zr", "Zr", "Zr", "Zr", "Zr", "Zr", "Zr", "P", "P", "P", "P", "Zr", "Zr", "Zr", "Zr", "P", "Pd", "Zr", "Zr", "Zr", "In", "In", "In", "In", "Pd", "In", "P", "P", "P", "P", "P", "In", "In", "In", "In", "In", "P", "P", "P", "P", "P", "In", "In", "In", "In", "In", "P", "P", "P", "P", "P", "In", "In", "In", "In", "In", "P", "P", "P", "P", "P", "In", "In", "In", "In", "In", "P", "P", "P", "P", "P", "In", "In", "In", "In", "In", "P", "P", "P", "P", "P", "In", "In", "In", "In", "In", "P", "P", "P", "P", "P", "In", "In", "In", "Zr", "Zr", "In", "In", "P", "P", "P", "P", "P", "Zr", "Zr", "Zr", "Zr", "Zr", "Zr", "Zr", "Zr", "Pd", "Pd", "Pd", "Pd", "Pd", "Pd", "Pd", "Pd", "Zr", "Zr", "Zr", "Zr", "Zr", "Zr", "Zr", "Zr", "Zr", "Zr", "Zr", "Zr", "Zr", "Zr", "Zr", "Zr", "Pd", "Pd", "Pd", "Pd", "Pd", "Pd", "Pd", "Pd"], "cartesian_positions_angstrom": [[-2.131, 2.795, -15.414], [-4.086, 8.832, -15.407], [-6.032, 5.0, -15.114], [3.018, 7.83, -15.18], [1.016, 3.952, -15.091], [-0.958, 9.884, -15.01], [-2.949, 5.906, -14.926], [0.002, 6.927, -14.53], [1.283, 9.246, -13.628], [2.634, 5.699, -13.593], [-1.348, 4.402, -13.447], [-2.357, 8.047, -13.408], [-3.168, 10.849, -13.145], [-0.232, 1.798, -13.097], [-3.93, 3.559, -12.843], [-5.019, 7.197, -12.834], [-6.287, 4.792, -12.545], [0.73, 4.952, -12.394], [2.45, 7.699, -11.784], [-0.559, 8.973, -11.736], [-2.018, 6.15, -11.436], [-2.144, 2.269, -10.512], [-4.653, 5.347, -10.399], [0.92, 2.805, -10.586], [-2.794, 10.6, -10.278], [-4.125, 7.968, -9.946], [0.642, 6.106, -9.975], [-1.795, 8.101, -9.475], [2.072, 8.296, -9.117], [-2.056, 4.367, -9.012], [1.979, 4.256, -8.775], [-6.224, 4.165, -8.754], [-0.048, 8.356, -7.536], [-4.077, 4.113, -7.358], [-4.154, 8.364, -7.34], [-0.086, 0.061, -7.46], [-0.134, 4.186, -7.268], [-4.163, 2.019, -5.926], [-4.156, 6.245, -5.908], [-4.166, 10.482, -5.933], [-0.028, 2.07, -5.882], [-0.006, 6.334, -5.898], [2.087, 6.262, -4.428], [-2.087, 2.087, -4.428], [-2.087, 6.262, -4.428], [-2.087, 10.436, -4.428], [-6.262, 6.262, -4.428], [2.087, 8.349, -2.952], [-2.087, 4.174, -2.952], [-2.087, 8.349, -2.952], [-6.262, 4.174, -2.952], [2.087, 4.174, -2.952], [-4.174, 8.349, -1.476], [0.0, 0.0, -1.476], [0.0, 4.174, -1.476], [0.0, 8.349, -1.476], [-4.174, 4.174, -1.476], [-4.174, 10.436, 0.0], [0.0, 2.087, 0.0], [0.0, 6.262, 0.0], [-4.174, 2.087, 0.0], [-4.174, 6.262, 0.0], [-2.087, 6.262, 1.476], [-2.087, 10.436, 1.476], [-6.262, 6.262, 1.476], [2.087, 6.262, 1.476], [-2.087, 2.087, 1.476], [-2.087, 8.349, 2.952], [-6.262, 4.174, 2.952], [2.087, 4.174, 2.952], [2.087, 8.349, 2.952], [-2.087, 4.174, 2.952], [0.0, 4.174, 4.428], [0.0, 8.349, 4.428], [-4.174, 4.174, 4.428], [-4.174, 8.349, 4.428], [0.0, 0.0, 4.428], [-0.082, 6.25, 5.897], [-4.12, 2.095, 5.913], [-4.186, 6.273, 5.927], [-4.191, 10.429, 5.951], [0.028, 2.091, 5.85], [-6.297, 6.387, 7.347], [1.982, 6.273, 7.378], [-1.987, 2.109, 7.376], [-2.135, 6.189, 7.465], [-2.035, 10.419, 7.374], [2.27, 8.362, 8.778], [-2.149, 8.314, 8.864], [-2.037, 4.096, 8.936], [-6.17, 4.235, 8.911], [1.626, 4.258, 9.056], [-4.342, 9.036, 10.012], [-4.114, 3.218, 10.228], [-4.077, 11.899, 10.389], [-6.252, 6.341, 10.573], [-0.441, 4.691, 10.972], [1.529, 8.888, 11.148], [-1.239, 7.883, 11.223], [0.108, 2.492, 11.952], [-4.434, 7.307, 12.064], [-2.91, 4.263, 12.331], [-2.285, 11.556, 12.933], [2.7, 6.314, 13.129], [-0.049, 10.442, 13.203], [-0.282, 0.243, 13.295], [-3.414, 9.346, 13.363], [1.776, 3.987, 13.489], [-5.12, 5.22, 13.479], [0.473, 7.308, 13.529], [-2.376, 6.378, 13.597], [-1.259, 3.248, 13.919], [1.574, 9.415, 15.362], [-2.359, 11.504, 15.401], [-1.421, 8.443, 15.414], [0.992, 1.993, 15.343], [2.831, 6.331, 15.519], [-0.492, 5.49, 15.507], [-4.405, 7.362, 15.515], [-3.419, 4.312, 15.583], [-2.414, 6.359, 17.254], [-1.347, 3.219, 17.134], [1.708, 4.211, 16.922], [-5.493, 5.279, 17.064], [-0.311, 10.514, 17.014], [0.676, 7.396, 17.07], [3.862, 8.472, 16.92], [-3.443, 9.46, 17.05], [-4.585, 7.406, 19.118], [-3.484, 4.217, 19.221], [-0.244, 5.271, 19.145], [0.775, 2.152, 19.108], [-2.419, 11.59, 19.057], [-1.354, 8.503, 19.238], [1.803, 9.461, 19.026], [2.783, 6.336, 18.981], [1.96, 4.19, 21.193], [-5.35, 5.48, 21.122], [-2.448, 6.382, 20.78], [-1.358, 3.017, 20.761], [3.706, 8.443, 20.77], [-3.646, 9.542, 20.678], [0.055, 10.352, 20.958], [0.9, 7.552, 20.802]]}}, {"contact_face": "(001)", "contact_strains_percent": [-6.7, -6.7], "area_angstrom2": 87.1, "formula": "In40P46Pd18Zr56", "electron_barrier_eV": 0.0, "hole_barrier_eV": 1.33, "interface_energy_J_per_m2": -0.96, "rough_electron_barriers_at_the_semiconductors_upper_and_lower_faces_from_the_field_in_its_middle_eV": [-0.18, 0.19], "k_mesh": [4, 4, 1], "largest_force_eV_per_angstrom": 0.045, "relaxation_settled": true, "thickest_mixed_layer_angstrom": 4.1, "contact_atoms": 74, "contact_atoms_over_3.6_angstrom_from_the_semiconductors": 34, "structure_from_the_learned_potential": {"lattice_angstrom": [[4.174, 8.349, 0.0], [-8.349, 4.174, 0.0], [-1.525, 5.47, 41.497]], "species": ["Zr", "Zr", "Zr", "Zr", "Zr", "Zr", "Zr", "Zr", "Zr", "P", "P", "Zr", "Zr", "Zr", "Zr", "Zr", "Zr", "Zr", "P", "P", "Zr", "In", "P", "In", "In", "In", "In", "Zr", "Zr", "P", "P", "P", "P", "P", "In", "In", "In", "In", "In", "P", "P", "P", "P", "P", "In", "In", "In", "In", "In", "P", "P", "P", "P", "P", "In", "In", "In", "In", "In", "P", "P", "P", "P", "P", "In", "In", "In", "In", "In", "P", "P", "P", "P", "P", "In", "In", "In", "In", "In", "P", "P", "P", "P", "P", "In", "In", "In", "In", "In", "P", "P", "P", "P", "P", "In", "In", "In", "In", "Zr", "Zr", "In", "Zr", "P", "Zr", "Zr", "Zr", "P", "Zr", "Zr", "Zr", "Zr", "P", "P", "P", "P", "Zr", "Zr", "Zr", "Zr", "Zr", "Zr", "Zr", "Zr", "Zr", "Pd", "Pd", "Pd", "Pd", "Pd", "Pd", "Pd", "Pd", "Pd", "Zr", "Zr", "Zr", "Zr", "Zr", "Zr", "Zr", "Zr", "Zr", "Zr", "Zr", "Zr", "Zr", "Zr", "Zr", "Zr", "Zr", "Zr", "Pd", "Pd", "Pd", "Pd", "Pd", "Pd", "Pd", "Pd", "Pd"], "cartesian_positions_angstrom": [[-2.031, 4.992, -15.934], [-3.467, 2.166, -15.877], [-4.845, 6.486, -15.863], [-6.41, 3.564, -15.721], [2.344, 6.313, -15.715], [-0.558, 7.633, -15.662], [0.774, 3.629, -15.615], [-0.582, 0.937, -15.416], [-3.156, 8.999, -15.242], [-4.191, 4.291, -14.459], [-5.482, 8.466, -14.011], [1.407, 8.57, -13.515], [-1.797, 3.311, -13.397], [-6.35, 5.632, -13.277], [0.528, 5.682, -13.19], [-3.032, 6.245, -13.299], [-4.371, 10.964, -13.235], [-1.075, 10.609, -13.159], [-1.212, 8.004, -13.067], [-3.163, 2.094, -11.589], [-3.238, 8.565, -11.326], [-0.608, 1.003, -11.608], [-4.745, 6.496, -11.373], [1.06, 3.341, -11.042], [-1.295, 5.452, -10.852], [2.38, 6.246, -10.59], [-2.743, 11.5, -10.828], [0.011, 8.325, -10.604], [-4.098, 4.207, -10.423], [-2.024, 8.265, -9.049], [2.119, 8.4, -9.04], [-6.164, 4.502, -8.804], [2.046, 4.281, -8.867], [-2.122, 4.03, -8.817], [0.072, 8.332, -7.401], [-4.167, 4.157, -7.236], [-4.154, 8.284, -7.475], [0.01, 0.002, -7.418], [-0.001, 4.212, -7.358], [-4.171, 2.03, -5.894], [-4.165, 6.288, -5.889], [-4.16, 10.4, -5.979], [-0.007, 2.085, -5.921], [-0.015, 6.289, -5.899], [2.087, 6.262, -4.428], [-2.087, 2.087, -4.428], [-2.087, 6.262, -4.428], [-2.087, 10.436, -4.428], [-6.262, 6.262, -4.428], [2.087, 8.349, -2.952], [-2.087, 4.174, -2.952], [-2.087, 8.349, -2.952], [-6.262, 4.174, -2.952], [2.087, 4.174, -2.952], [-4.174, 8.349, -1.476], [0.0, 0.0, -1.476], [0.0, 4.174, -1.476], [0.0, 8.349, -1.476], [-4.174, 4.174, -1.476], [-4.174, 10.436, 0.0], [0.0, 2.087, 0.0], [0.0, 6.262, 0.0], [-4.174, 2.087, 0.0], [-4.174, 6.262, 0.0], [-2.087, 6.262, 1.476], [-2.087, 10.436, 1.476], [-6.262, 6.262, 1.476], [2.087, 6.262, 1.476], [-2.087, 2.087, 1.476], [-2.087, 8.349, 2.952], [-6.262, 4.174, 2.952], [2.087, 4.174, 2.952], [2.087, 8.349, 2.952], [-2.087, 4.174, 2.952], [0.0, 4.174, 4.428], [0.0, 8.349, 4.428], [-4.174, 4.174, 4.428], [-4.174, 8.349, 4.428], [0.0, 0.0, 4.428], [0.036, 6.247, 5.9], [-4.167, 2.083, 5.941], [-4.239, 6.282, 5.931], [-4.215, 10.404, 5.939], [0.04, 2.112, 5.908], [-6.299, 6.414, 7.446], [2.063, 6.205, 7.463], [-2.023, 2.023, 7.365], [-2.091, 6.292, 7.253], [-2.121, 10.371, 7.37], [2.187, 8.301, 8.856], [-2.096, 4.235, 8.791], [-6.427, 4.245, 8.848], [-1.992, 8.233, 8.928], [2.03, 4.242, 9.251], [-4.272, 3.304, 9.864], [0.242, 8.532, 10.49], [-4.21, 12.047, 10.524], [-3.99, 8.758, 10.583], [-1.967, 6.118, 10.713], [-6.17, 6.232, 10.774], [-0.76, 3.099, 10.844], [1.394, 5.398, 11.84], [-4.002, 5.036, 11.899], [-3.604, 2.512, 12.672], [-0.762, 1.042, 13.086], [-4.138, 10.452, 13.124], [1.298, 3.058, 13.16], [-0.574, 7.86, 13.249], [-4.3, 7.285, 13.254], [-1.15, 4.437, 13.557], [-5.98, 4.577, 13.55], [-1.693, 10.176, 13.647], [1.902, 7.354, 14.067], [-2.108, 6.524, 14.865], [-3.374, 3.786, 14.876], [2.214, 4.876, 15.115], [0.726, 2.3, 15.664], [-2.538, 1.434, 15.674], [-2.979, 8.791, 15.724], [3.86, 7.751, 15.851], [-5.462, 2.855, 16.026], [-4.456, 5.872, 16.142], [0.18, 7.068, 16.151], [-1.452, 4.433, 16.589], [-6.553, 4.784, 17.747], [-3.558, 3.347, 18.001], [-0.836, 1.912, 17.923], [-3.489, 10.47, 17.962], [-0.738, 9.159, 17.794], [2.108, 7.656, 18.033], [-4.913, 8.006, 17.754], [-2.283, 6.795, 17.663], [0.943, 4.98, 17.78], [-4.227, 5.662, 19.593], [-1.439, 4.229, 19.719], [1.349, 2.801, 19.585], [-5.634, 2.832, 19.815], [-2.865, 1.357, 19.785], [-0.011, -0.018, 19.883], [-2.834, 8.431, 19.839], [-0.106, 6.96, 19.704], [2.753, 5.589, 19.884], [-6.243, 4.958, 22.042], [-3.503, 3.56, 21.92], [-0.719, 2.145, 21.91], [-3.525, 10.461, 22.144], [-0.729, 9.05, 22.068], [1.998, 7.665, 22.045], [-4.947, 7.627, 22.022], [-2.175, 6.256, 21.982], [0.592, 4.857, 21.952], [-0.05, 0.18, 23.864], [-5.464, 2.827, 23.861], [-2.742, 1.504, 23.803], [2.532, 5.532, 23.862], [-2.767, 8.276, 23.905], [-0.149, 6.926, 23.913], [1.194, 2.788, 23.957], [-4.098, 5.527, 24.028], [-1.444, 4.167, 23.87]]}, "structure_relaxed_in_r2scan": {"lattice_angstrom": [[4.174, 8.349, 0.0], [-8.349, 4.174, 0.0], [-1.532, 5.484, 41.488]], "species": ["Zr", "Zr", "Zr", "Zr", "Zr", "Zr", "Zr", "Zr", "Zr", "P", "P", "Zr", "Zr", "Zr", "Zr", "Zr", "Zr", "Zr", "P", "P", "Zr", "In", "P", "In", "In", "In", "In", "Zr", "Zr", "P", "P", "P", "P", "P", "In", "In", "In", "In", "In", "P", "P", "P", "P", "P", "In", "In", "In", "In", "In", "P", "P", "P", "P", "P", "In", "In", "In", "In", "In", "P", "P", "P", "P", "P", "In", "In", "In", "In", "In", "P", "P", "P", "P", "P", "In", "In", "In", "In", "In", "P", "P", "P", "P", "P", "In", "In", "In", "In", "In", "P", "P", "P", "P", "P", "In", "In", "In", "In", "Zr", "Zr", "In", "Zr", "P", "Zr", "Zr", "Zr", "P", "Zr", "Zr", "Zr", "Zr", "P", "P", "P", "P", "Zr", "Zr", "Zr", "Zr", "Zr", "Zr", "Zr", "Zr", "Zr", "Pd", "Pd", "Pd", "Pd", "Pd", "Pd", "Pd", "Pd", "Pd", "Zr", "Zr", "Zr", "Zr", "Zr", "Zr", "Zr", "Zr", "Zr", "Zr", "Zr", "Zr", "Zr", "Zr", "Zr", "Zr", "Zr", "Zr", "Pd", "Pd", "Pd", "Pd", "Pd", "Pd", "Pd", "Pd", "Pd"], "cartesian_positions_angstrom": [[-1.992, 4.973, -15.904], [-3.454, 2.176, -15.911], [-4.83, 6.428, -15.86], [-6.409, 3.574, -15.703], [2.35, 6.269, -15.734], [-0.548, 7.62, -15.616], [0.787, 3.587, -15.578], [-0.594, 0.909, -15.406], [-3.168, 8.988, -15.298], [-4.163, 4.259, -14.471], [-5.433, 8.394, -14.025], [1.423, 8.506, -13.474], [-1.784, 3.289, -13.39], [-6.314, 5.59, -13.263], [0.536, 5.646, -13.191], [-3.018, 6.209, -13.282], [-4.339, 10.94, -13.203], [-1.051, 10.619, -13.158], [-1.22, 8.007, -13.075], [-3.152, 2.055, -11.566], [-3.237, 8.544, -11.334], [-0.567, 0.972, -11.688], [-4.719, 6.46, -11.337], [1.044, 3.3, -11.056], [-1.279, 5.463, -10.843], [2.385, 6.275, -10.594], [-2.734, 11.438, -10.767], [-0.001, 8.289, -10.591], [-4.091, 4.158, -10.419], [-2.047, 8.594, -9.028], [2.088, 8.398, -8.982], [-6.182, 4.566, -8.813], [2.039, 4.29, -8.893], [-2.106, 4.066, -8.813], [0.043, 8.338, -7.391], [-4.176, 4.175, -7.244], [-4.176, 8.291, -7.509], [0.011, -0.008, -7.424], [0.013, 4.208, -7.367], [-4.17, 2.047, -5.88], [-4.163, 6.303, -5.882], [-4.168, 10.395, -5.961], [-0.006, 2.086, -5.91], [-0.02, 6.284, -5.884], [2.087, 6.262, -4.428], [-2.087, 2.087, -4.428], [-2.087, 6.262, -4.428], [-2.087, 10.436, -4.428], [-6.262, 6.262, -4.428], [2.087, 8.349, -2.952], [-2.087, 4.174, -2.952], [-2.087, 8.349, -2.952], [-6.262, 4.174, -2.952], [2.087, 4.174, -2.952], [-4.174, 8.349, -1.476], [0.0, 0.0, -1.476], [0.0, 4.174, -1.476], [0.0, 8.349, -1.476], [-4.174, 4.174, -1.476], [-4.174, 10.436, 0.0], [0.0, 2.087, 0.0], [0.0, 6.262, 0.0], [-4.174, 2.087, 0.0], [-4.174, 6.262, 0.0], [-2.087, 6.262, 1.476], [-2.087, 10.436, 1.476], [-6.262, 6.262, 1.476], [2.087, 6.262, 1.476], [-2.087, 2.087, 1.476], [-2.087, 8.349, 2.952], [-6.262, 4.174, 2.952], [2.087, 4.174, 2.952], [2.087, 8.349, 2.952], [-2.087, 4.174, 2.952], [0.0, 4.174, 4.428], [0.0, 8.349, 4.428], [-4.174, 4.174, 4.428], [-4.174, 8.349, 4.428], [0.0, 0.0, 4.428], [0.017, 6.253, 5.892], [-4.184, 2.087, 5.929], [-4.255, 6.284, 5.936], [-4.232, 10.408, 5.926], [0.04, 2.113, 5.891], [-6.32, 6.412, 7.488], [2.044, 6.2, 7.472], [-2.032, 2.033, 7.343], [-2.105, 6.325, 7.28], [-2.141, 10.378, 7.373], [2.154, 8.318, 8.822], [-2.047, 4.226, 8.783], [-6.445, 4.218, 8.843], [-2.044, 8.283, 8.96], [1.929, 4.294, 9.281], [-4.258, 3.336, 9.818], [0.248, 8.542, 10.506], [-4.258, 12.144, 10.526], [-4.054, 8.721, 10.601], [-2.043, 6.149, 10.742], [-6.199, 6.261, 10.81], [-0.799, 3.105, 10.854], [1.414, 5.389, 11.808], [-4.09, 5.03, 11.867], [-3.627, 2.538, 12.622], [-0.701, 1.11, 13.101], [-4.141, 10.482, 13.069], [1.317, 3.076, 13.195], [-0.569, 7.869, 13.222], [-4.304, 7.304, 13.264], [-1.076, 4.408, 13.586], [-6.027, 4.577, 13.538], [-1.715, 10.188, 13.648], [1.924, 7.43, 14.066], [-2.074, 6.506, 14.854], [-3.294, 3.755, 14.841], [2.212, 4.916, 15.021], [0.864, 2.307, 15.727], [-2.533, 1.425, 15.68], [-2.916, 8.795, 15.704], [3.906, 7.754, 15.838], [-5.416, 2.87, 15.978], [-4.384, 5.822, 16.141], [0.19, 7.028, 16.131], [-1.435, 4.38, 16.571], [-6.521, 4.74, 17.774], [-3.576, 3.329, 18.029], [-0.822, 1.902, 17.963], [-3.432, 10.434, 17.943], [-0.646, 9.144, 17.742], [2.125, 7.678, 18.018], [-4.903, 8.005, 17.649], [-2.258, 6.812, 17.671], [0.989, 4.966, 17.711], [-4.202, 5.644, 19.59], [-1.418, 4.23, 19.711], [1.381, 2.807, 19.585], [-5.618, 2.794, 19.828], [-2.853, 1.362, 19.819], [0.001, -0.035, 19.862], [-2.813, 8.395, 19.839], [-0.075, 6.946, 19.73], [2.772, 5.565, 19.793], [-6.235, 4.939, 21.967], [-3.497, 3.559, 21.908], [-0.678, 2.137, 21.896], [-3.522, 10.44, 22.102], [-0.722, 9.038, 22.061], [2.027, 7.651, 22.002], [-4.945, 7.602, 21.956], [-2.176, 6.24, 21.958], [0.622, 4.848, 21.919], [-0.006, 0.143, 23.822], [-5.474, 2.821, 23.826], [-2.707, 1.496, 23.733], [2.549, 5.536, 23.803], [-2.773, 8.27, 23.862], [-0.183, 6.907, 23.866], [1.205, 2.752, 23.965], [-4.108, 5.51, 24.062], [-1.429, 4.161, 23.855]]}}], "notes_on_the_results": {"notes": ["in cells 1, 2 and 3 the two interfaces together are rich in the semiconductor's anions, as the search could choose among a face's endings and add atoms; a real contact with fewer to draw on could have another barrier", "at electron barriers under 0.09 eV the Fermi level is inside r²SCAN's own conduction band, whose electrons may hold the barrier up", "in all of its cells the two crystals have mixed, so the interface isn't abrupt: the barrier there is that of the mixed layer found, and not of the contact's own crystal and face, and the interface energy includes the heat of that reaction, as far as this thin cell and short search let it go", "the search could add or remove atoms at the chemical potentials given, as if from a reservoir, and the interface energy includes what that gained; had the two crystals been their only source, with pure elements left over, the same cells would give −0.34 J/m², or less if those elements reacted in turn"]}, "run_times": ["structure search with the learned potential PET-MAD, 3 runs (87 to 160 atoms): 618 to 1,044 s each on 16 vCPUs (AMD EPYC).", "r²SCAN relaxation in our DFT code, 3 runs (87 to 160 atoms): 141 to 443 s each on 16 vCPUs (AMD EPYC).", "r²SCAN single point in our DFT code (87 atoms): 422 s on 16 vCPUs (AMD EPYC).", "r²SCAN single point in our DFT code (144 atoms): 220 s on 16 vCPUs (AMD EPYC).", "r²SCAN single point in our DFT code (160 atoms): 311 s on 60 vCPUs (Intel Xeon)."]}